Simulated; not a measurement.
{"film": "amorphous In–Ga–Zn oxide (In:Ga:Zn = 4:2:3)", "defect": "one added H", "method": "Plane-wave PAW DFT in VASP 6.6.1, with the potentials In_d, Ga_d_GW, Zn, O and H, at 450 eV, in a periodic amorphous cell of about 72 metal atoms, made self-consistent at the one k-point (¼, ¼, ¼). Each run begins with a rough one in PBEsol, which in a charged cell gives a BRMIX warning, as it starts from neutral atoms. Every run is a single point at a structure that r²SCAN relaxed in our DFT code, in a cell that a learned potential had quenched. A defect's structure is a minimum from a search about one site. It needn't be the lowest there, nor its charge the stable one. The cell has one defect for about 100 O, and a uniform background cancels any charge. Its O are matched to the perfect film's by the least movement, which also names any vacant site, and a distance from the defect is from the nearest of that site and its H. r²SCAN and LAK are meta-GGAs, and HSE06 is a screened hybrid. A quadrupole coupling, as NMR sees it, is C_Q = eQV_zz/h, where V_zz is the largest principal value in size of the electric field gradient at the nucleus, with the atoms at rest and no spin. η is that tensor's asymmetry, from 0 to 1, and near 1 the sign of C_Q means little. Q is 2.85783 for ²H, −25.58 for ¹⁷O, 772 for ¹¹⁵In, 107 for ⁷¹Ga and 122 for ⁶⁷Zn, in mb (Pyykkö, Mol. Phys. 116, 1328, 2018), the last good to 8%. The cores are frozen, so their polarisation is left out. The atoms described are any H, any hydroxyl's O, the nearest metal to any H on metal and, where electrons are trapped, the nearby metal or pair of metals whose spheres gain most s electrons in r²SCAN. Beside an H, those must also match the metals that hold the electrons in our DFT code. If that leaves no O or no metal, the most changed one is added, which is that within 4 Å whose 1s level the defect moves most, up or down. In, Ga and Zn count as bonded to O within 2.65, 2.35 and 2.5 Å, and to H within 2.45, 2.2 and 2.25, and H to O within 1.3.", "film's_making": "The film is modelled by 6 cubic, periodic and stoichiometric cells of 168 atoms, with no surface and no hydrogen of their own. A learned potential cooled each from a melt, at 10 K/ps from 1,900 to 700 K, at no pressure. 2 more of this film's cells were dropped for beginning to crystallise. r²SCAN relaxed the cells to zero pressure, though a cube keeps a shear stress of about 1 GPa, and aged them: it put a vacancy (neutral, and +2) or a proton at each O, or a hydride beside each metal atom, relaxed, undid that and relaxed again, and kept any form that was over 0.04 eV lower with no O–O or metal–metal bond. A wider search can still find lower ones. A sputtered or ALD film isn't made so, and its structure may differ.", "known_errors": "Against PySCF's r²SCAN with all electrons in 11 small molecules, the gradients at In, Ga and Zn were on average 10 to 12% too small with the usual potentials, and 2 to 4% with semicore ones, which free the next s and p shells. With either they were about 4% too small at O, and 3% too large at H. In four cells of amorphous InGaZnO₄, semicore potentials raised In's by 10%, Ga's by 9% and Zn's by 4%. No value here is corrected for that. In five defects' cells with the usual potentials, a cutoff of 600 eV or four k-points moved an element's in r²SCAN by under 1% on average. No larger cell was tried, and no second code has repeated a film.", "lab_check": "Against seven measured couplings of Zn, Ga and O in crystalline oxides and hydroxides, r²SCAN's median miss was 20%, which misses our bar of 15%, LAK's 20% and HSE06's 18%. r²SCAN's were 20 to 26% too small at three Ga, 43% at the one Zn, and up to 17% too large at three O. With semicore potentials, which we tried afterwards, its median miss was 18%. We found none at In or H, or in a film.", "series": "Quadrupole couplings: added H atoms in amorphous In–Ga–Zn oxide (In:Ga:Zn = 4:2:3)", "cell": {"name": "cell 3, site 147", "atoms_with_no_defect": "In32 Ga16 Zn24 O96", "side_Å": 13.0, "film's_density_g/cm³": 6.04}, "charge": "−1", "hydrogen_is": "a hydroxyl", "atoms_within_4_Å_of_the_defect_or_described_below,_by_their_numbers_in_this_cell,_xyz_in_Å": "H 168: 0.00 0.00 0.00; O 155: 0.91 0.27 -0.26; O 142: -1.99 -0.40 0.19; Zn 52: 0.86 -0.67 -2.38; In 23: 0.86 2.46 -0.42; In 31: 2.29 -0.65 1.24; O 147: -0.95 2.44 0.80; Ga 41: -2.42 1.38 0.51; O 161: -1.02 -0.05 -2.69; O 145: 0.92 -1.86 2.21; Ga 33: -2.12 -2.07 0.99; O 139: -0.84 -3.26 0.31; O 164: 1.95 0.96 2.67; In 25: -2.89 -0.48 -1.87; O 98: 0.82 -2.63 -2.43; O 90: 3.11 -1.98 -0.17; O 83: -0.11 3.00 -2.19; O 122: -3.06 1.79 -1.20; Ga 43: -0.59 -3.37 -1.53; O 143: -1.76 -2.18 2.77; In 4: 0.51 2.40 3.12; O 119: 1.53 3.41 1.37; In 5: 2.78 1.24 -3.25", "about_this_form": ["In r²SCAN this form's highest filled level lies over the conduction edge or within 0.3 eV of it, so in a larger cell the band may take its electrons.", "Its H is bonded as at charge +1, and metals nearby trap the two further electrons. Except in Ga-rich films with no In, such forms nearly always lie over their site's form at +1 in HSE06, even with the Fermi level at the conduction edge."], "nuclei": [{"nucleus": "²H of atom 168", "is": "a hydroxyl's H", "neighbours_(and_how_many_O_each_metal_has)": "nearest O at 0.981 and 2.03 Å; its O has In at 2.20 Å (5 O), In at 2.23 Å (6 O), Zn at 2.31 Å (3 O)", "C_Q_MHz": {"r²SCAN": 0.252, "LAK": 0.251, "HSE06": 0.253}, "η": {"r²SCAN": 0.04, "LAK": 0.04, "HSE06": 0.04}}, {"nucleus": "¹⁷O of atom 155", "is": "a hydroxyl's O", "neighbours_(and_how_many_O_each_metal_has)": "In at 2.20 Å (5 O), In at 2.23 Å (6 O), Zn at 2.31 Å (3 O); H at 0.981 Å", "from_the_defect_Å": 0.98, "in_the_perfect_film": "Zn at 1.87 Å (3 O), In at 2.08 Å (5 O), In at 2.14 Å (6 O)", "moved_from_there_Å": 0.38, "in_the_perfect_film_in_r²SCAN": {"C_Q_MHz": 5.54, "η": 0.31}, "C_Q_MHz": {"r²SCAN": -5.25, "LAK": -5.57, "HSE06": -5.27}, "η": {"r²SCAN": 0.42, "LAK": 0.39, "HSE06": 0.47}}, {"nucleus": "¹¹⁵In of atom 5", "is": "a metal with a share of the trapped electrons", "neighbours": "O at 2.18, 2.23, 2.23, 2.24 and 2.41 Å; nearest metal Zn at 2.85 Å", "from_the_defect_Å": 4.45, "in_the_perfect_film": "O at 2.10, 2.12, 2.12, 2.13 and 2.20 Å; nearest metal Ga at 3.06 Å", "moved_from_there_Å": 0.51, "s_electrons_gained_in_r²SCAN": 0.07, "in_the_perfect_film_in_r²SCAN": {"C_Q_MHz": 191, "η": 0.61}, "C_Q_MHz": {"r²SCAN": -128, "LAK": -145, "HSE06": -151}, "η": {"r²SCAN": 0.67, "LAK": 0.58, "HSE06": 0.59}}], "other_atoms_within_4_Å": {"columns": "the atom (and its neighbours), its distance from the defect in Å, C_Q in MHz in the perfect film in r²SCAN, the same here in r²SCAN, LAK and HSE06, and η here in r²SCAN", "rows": ["O 142 (InGa2) 2.03 4.97 -4.41 -4.15 -4.57 0.75", "Zn 52 (3 O) 2.62 53.1 23.2 24.1 24.2 0.59", "In 23 (5 O) 2.64 -101 195 193 205 0.72", "In 31 (6 O) 2.68 95 126 127 136 0.78", "O 147 (InGaZn) 2.74 3.46 3.17 2.92 3.31 0.40", "Ga 41 (4 O) 2.83 14.3 12.9 12.9 13.4 0.26", "O 161 (In2Zn) 2.88 6.06 5.44 4.97 5.66 0.53", "O 145 (In3) 3.03 5.49 5.38 4.93 5.69 0.27", "Ga 33 (4 O) 3.12 8.6 -8.3 -8.4 -8.6 0.92", "O 139 (InGa2) 3.38 4.91 5.09 4.71 5.36 0.45", "O 164 (In3Zn) 3.44 4.30 4.04 3.81 4.25 0.08", "In 25 (6 O) 3.48 -226 -280 -282 -301 0.46", "O 98 (InGaZn) 3.67 5.78 5.50 5.13 5.68 0.28", "O 90 (InZn2) 3.69 5.48 5.61 5.35 5.78 0.53", "O 83 (In2Zn2) 3.72 -2.08 2.53 2.36 2.69 0.91", "O 122 (InGaZn2) 3.74 -1.30 -1.52 -1.44 -1.59 0.71", "Ga 43 (4 O) 3.74 17.8 19.4 19.4 20.2 0.71", "O 143 (In3Ga) 3.95 3.19 3.09 2.75 3.31 0.86", "In 4 (5 O) 3.97 321 313 310 327 0.73", "O 119 (In3Zn) 3.98 -2.16 -1.82 -1.77 -1.87 0.88"]}, "run_times": ["r²SCAN ground state, with core levels and field gradients, in VASP, 2 runs (168 to 169 atoms): 706 to 1,022 s each on 16 vCPUs (AMD EPYC).", "LAK ground state, with core levels and field gradients, in VASP (169 atoms): 664 s on 16 vCPUs (Intel Xeon).", "HSE06 ground state, with core levels and field gradients, in VASP (169 atoms): 3,848 s on 16 vCPUs (AMD EPYC)."]}